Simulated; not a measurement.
{"formula": "ZnBrCl", "space_group": "Pmm2", "property": "relaxed structure and formation energy", "method": {"name": "r²SCAN+rVV10", "program": "dft", "known_error": "On layered crystals in our tests, it missed measured formation enthalpies by 0.08 eV per atom and volumes by 1.9% on average. Its competing phases and elements may have used any of our builds. Put on one zero, their energies agreed within 0.13 meV per atom in nine of ten, but about one magnetic run in fifty ended in another state."}, "notes": ["The hull is built from a list of measured and predicted phases of these elements, in the same method. Most of those were relaxed by a learned potential and then loosely by DFT, which in a few left the potential's cell as it was.", "The formation energy is relative to hcp Zn, solid Br₂ and Cl₂ molecules.", "The gap of a halide in r²SCAN+rVV10 is typically 25 to 35% too narrow, by our tests."], "values": {"formation_energy_eV_per_atom": -1.209, "energy_above_hull_meV_per_atom": 8, "cohesive_energy_eV_per_atom": 2.7, "band_gap_eV": 3.51, "gap_is_direct": false, "least_direct_gap_eV": 3.57, "density_g_per_cm3": 3.85, "volume_Å3_per_atom": 25.98, "magnetic_order": "none", "dimensions_of_bonding": 2, "is_polar": true, "nearest_neighbours_Å": {"Zn–Cl": 2.29, "Zn–Br": 2.41}, "neighbours": {"Zn": "2 Cl at 2.29 Å and 2 Br at 2.41 Å [ZnCl₂Br₂ tetrahedron, angles 104 to 111°]", "Br": "2 Zn at 2.41 Å (104° apart)", "Cl": "2 Zn at 2.29 Å (108° apart)"}, "shortest_distances_of_other_pairs_Å": {"Zn–Zn": 3.7}, "lowest_mixture_of_other_formulas": [{"formula": "ZnBr2", "space_group": "I4_1/acd", "share_of_atoms": 0.5, "formation_energy_eV_per_atom": -1.011, "structure_is_from": "the Materials Project"}, {"formula": "ZnCl2", "space_group": "P4_2/nmc", "share_of_atoms": 0.5, "formation_energy_eV_per_atom": -1.424, "structure_is_from": "the Materials Project"}], "energy_above_that_mixture_meV_per_atom": 8}, "structure": {"cell": {"a": 3.696, "b": 3.802, "c": 5.547}, "sites": [["Zn", "1a", 0, 0, 0], ["Br", "1b", 0, 0.5, 0.2662], ["Cl", "1c", 0.5, 0, 0.7575]], "relaxed_in": "r²SCAN+rVV10", "before_relaxation": {"source": "a calculated one from the Alexandria database", "space_group": "Pm", "cell": {"a": 3.767, "b": 3.882, "c": 6.371, "beta": 92.19}, "sites": [["Zn", "1a", 0, 0, 0], ["Br", "1b", 0.0175, 0.5, 0.2337], ["Cl", "1a", 0.4868, 0, 0.7875]]}}, "notes_on_the_results": {"notes": ["DFT reaches this structure both by itself and after a learned potential has taken the relaxation's first steps. No distortion of lower symmetry was looked for, except any that an order of spins or orbitals brings, so the crystal may be unstable against one.", "The crystal's relaxation began in space group Pm with 3 atoms in the primitive cell, and ended within 0.03 Å of the higher symmetry of space group Pmm2.", "Through its 2 Br and 2 Cl, Zn shares corners with 4 Zn (Zn–Cl/Br–Zn 104 to 108°).", "The strongest bonds, judged by their lengths, form layers, and the shortest contact between those is Br–Cl at 3.80 Å.", "Another structure of this formula, one from Alexandria in space group Cmc2_1, lies 6 meV per atom below the crystal. That structure has a formation energy of −1.215 eV per atom and 27.0 Å³ per atom, and is listed with 6 atoms in its primitive cell. On its own mesh of k-points, that structure's gap is 4.1 eV in r²SCAN+rVV10.", "No moments survive from a start with parallel spins.", "The band gap is indirect, from the zone-boundary point k = (0, 0.5, 0.5) to Γ. The least direct gap lies at Γ. Here k is in the reciprocal axes of the conventional cell."]}, "run_times": {"relaxation_and_ground_state": ["The learned potential PET-MAD, first guess at the structure, which DFT may not use (3 atoms): 11 s on 4 vCPUs (Intel Xeon).", "r²SCAN+rVV10 single point, 2 runs (3 atoms, spin-polarised): 8 s (96 k-points) and 9 s (90 k-points) on 4 vCPUs (Intel Xeon).", "r²SCAN+rVV10 relaxation, 4 runs (3 atoms): from 5 s (72 k-points, 2 steps) to 11 s (96 k-points, 7 steps) on 4 vCPUs (Intel Xeon), summing to 32 s.", "r²SCAN+rVV10 relaxation (3 atoms, 490 k-points, 3 steps): 7 s on 16 vCPUs (Intel Xeon).", "r²SCAN+rVV10 single point with band energies, 2 runs (3 atoms, 120 k-points): 5 s (bands at 20 k-points) and 10 s (bands at 210 k-points) on 4 vCPUs (Intel Xeon).", "Together these used 6.9 vCPU-minutes."]}}